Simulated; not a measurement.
{"formula": "SiC", "space_group": "P6_3mc", "property": "point defect", "of": {"defect": "P on C's site", "site": ["C", "2a", 0, 0, 0.1874]}, "method": {"name": "r²SCAN supercell at one k-point, searched from several starting structures in PBEsol, corrected for its size, and set against HSE06's band edges, with the energies of the states that are stable or nearly so from a larger supercell of 184 atoms", "program": "VASP 6.6.1, with our DFT code for the band edges and the permittivity, and pydefect 0.10.1 for the correction", "known_error": "Twenty donors' levels were 0.15 eV from measured ones on average, but the seven deeper than 0.1 eV were 0.4 off and the worst 1.4; formation energies were 0.5 eV off for Schottky and Frenkel pairs, nearly all in halides, and a like calculation of neutral oxygen vacancies was 0.8 eV off; those tests had no larger supercell."}, "notes": ["A DX centre isn't ruled out, since the search has missed that deep state of charge −1 in other such donors. Only the nearest neighbours are listed, so longer bonds may be left out. An element's sites are numbered in the order in which the structure lists them. HSE06 often makes so wide a gap too narrow, by a few tenths of an eV or, in the widest, by over 2 eV, so levels may lie further from one edge or both than is given, and one just inside the true gap may be missed. The edges' error also passes into the formation energies of charged states, and of those with a shallow or localised carrier.", "The remaining notes are on the crystal's structure and ground state.", "A crystal with this formula and space group has been made, but this one began from another, predicted structure, and needn't have the same arrangement of atoms.", "The gap in r²SCAN is typically 20 to 30% too narrow, by our tests."], "caution": "The crystal's structure or ground state is in some doubt; see the notes after the results.", "structure": {"cell": {"a": 3.078, "c": 10.076}, "sites": [["Si", "2a", 0, 0, 0], ["Si", "2b", "1/3", "2/3", 0.2501], ["C", "2a", 0, 0, 0.1874], ["C", "2b", "1/3", "2/3", 0.4381]], "relaxed_in": "r²SCAN", "starting_structure": "a calculated one from the Alexandria database"}, "values": {"host_band_gap_eV": 3.14, "stable_charges": [1, 0], "further_charges_may_be_stable": true, "transition_levels": [{"charges": "+1/0", "above_valence_band_eV": 3.09, "below_conduction_band_eV": 0.05, "kind": "shallow donor"}], "formation_energy_with_fermi_level_at_valence_band_top_eV": {"+1": -0.05, "0": 3.04}, "formation_energy_with_fermi_level_in_mid_gap_eV": 1.52, "growth_for_these_energies": {"favours_the_defect": "most", "chemical_potentials_from_elements_at_0_K_eV": {"P": -0.11, "C": -0.34}, "in_equilibrium_with": ["solid SiP from the Materials Project"]}}, "measured": ["Measured on SiC (4H, P63mc): defect level below the conduction band 53 meV (for P, 300 K, donor, hexagonal site).", "Measured on SiC (4H, P63mc): defect level below the conduction band 53 meV, or 0.053 eV (for P, donor, hexagonal site, electrical measurements).", "Measured on SiC (4H, P63mc): defect level below the conduction band 120 meV (for P, donor, cubic site).", "Measured on SiC (4H, P63mc): defect level below the conduction band 53 meV, or 0.053 eV (for P, 300 K, donor, hexagonal site).", "Measured on SiC (4H, P63mc): defect level below the conduction band 53 meV (for P, donor, hexagonal site, electrical measurements).", "Measured on SiC (4H, P63mc): defect level below the conduction band 54 meV (for P, donor, shallower of two levels)."], "ground_state": {"method": "r²SCAN", "program": "our DFT code", "energy_above_hull_meV_per_atom": 0, "magnetic_order": "none"}, "notes_on_the_results": {"notes": ["Charges from +1 to −1 were calculated, in a supercell of 96 atoms whose images lie 10.1 Å apart. There, at one mean-value k-point, away from Γ, VASP relaxed 18 defect structures with PBEsol, and then, with r²SCAN, the best at each charge that the defect held. A relaxation stops, often at its first step in the second functional, once it is predicted to gain under 4 meV more in the first or 8 meV in the second, and that gain is counted. One that runs out of steps may have up to 50 meV left. The size correction (after Kumagai and Oba) uses a static permittivity of 9.8 to 10.4 by axis. Each of two sites of C had its own search through the charges. The numbers here are for the site C1, on which the defect costs least in r²SCAN, to within 0.05 eV, at a charge of +1.", "Aligned by the mean electrostatic potential, HSE06's valence-band top lies 0.49 eV below r²SCAN's, and its conduction-band bottom 0.04 eV above r²SCAN's, whose gap is 2.61 eV with the supercell's settings. Unless it is said below, a deep level stays put while those edges move, so its depth changes by that edge's shift.", "With r²SCAN, VASP also relaxed the states that are stable or nearly so in a larger supercell, of 184 atoms whose images lie 13.0 Å apart, and corrected them likewise. That changed their energies by −0.04 eV at +1. The results include those changes, while the structures and any other state's energy are the first cell's. Counting from the valence-band top, the first cell alone gave (+1/0) shallow, about 0.049 eV from the conduction-band bottom by a hydrogen-like model.", "The level (+1/0) is shallow: no deeper state of its electron was found by a search that began in PBEsol, and a hydrogen-like model with a calculated band mass of 0.35 free-electron masses binds it by roughly 0.049 eV.", "At a charge of +1, it has 4 Si at 2.15 Å, where C had 4 Si at 1.89 Å.", "The levels on the other site are only for information, and are from r²SCAN's energies in the first supercell, counted from HSE06's valence-band top. On C2 it costs as much in mid-gap, and has (+1/0) shallow, about 0.049 eV from the conduction-band bottom by a hydrogen-like model.", "With the Fermi level less than 0.05 eV above the valence-band top its energy is below zero, so it would form until it had pushed the Fermi level back.", "The remaining notes are on the crystal's structure and ground state.", "Another structure of this formula is level with the crystal within the error of its estimate. The estimate rests on a stored DFT result in VASP's r²SCAN, shifted by a fit to the scale of our DFT code's r²SCAN. Only the shift depends on a structure that a learned potential relaxed."]}, "run_times": {"this_property": ["Our DFT code, r²SCAN single point (8 atoms, 192 k-points): 10 s on 4 vCPUs (Intel Xeon).", "Our DFT code, HSE06 single point with band energies (8 atoms, 192 k-points, bands at 2 k-points): 10 s on 16 vCPUs (Intel Xeon).", "Our DFT code, r²SCAN single point with band energies (8 atoms, 300 k-points, bands at 4 k-points): 7 s on 4 vCPUs (Intel Xeon).", "Our DFT code, r²SCAN DFPT Γ-point phonons, permittivity and Born charges with their ground state (8 atoms, 192 k-points, 192-point k-mesh for the density and further k-points of its own for the field's response): 13 s on 16 vCPUs (Intel Xeon).", "pydefect, finite-size charge corrections, 17 runs: 2 to 4 s each on 4 vCPUs (AMD EPYC), summing to 46 s.", "Its runs, timed or not, include those on the perfect crystal, and any on an element, but not those behind its hull of competing phases."]}}